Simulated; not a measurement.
{"compound": "In2(C7H13N2)2(Me)4", "formula": "C18H38In2N4", "g_per_mol": 540.2, "ligands_with_charges_guessed_from_their_bond_lengths": {"C7H13N2": "CC(C)[N-]C1=NCCC1, bound by 2 N to 2 metal atoms in the start", "Me": "[CH3-], bound by 1 C in the start"}, "crystal": "This packing is hypothetical. The start is the measured structure of Al2(C7H13N2)2(Me)4 (at 120 K, Wasslen et al., 2010, doi:10.1039/c0dt00267d; COD 7026205), with its Al replaced by In. A real crystal of the compound, if there is one, may pack or join in another way, which would probably make it less volatile. As it's used here, it's in P2_1/c and is made of molecules, with 2 C18H38In2N4 in a primitive cell.", "method": "Plane-wave PAW DFT in VASP 6.6.1, at 520 eV, without spin–orbit coupling. rev-vdW-DF2 relaxed the crystal, with its cell and in its starting symmetry unless a mode at Γ proved clearly unstable, and the free molecule. r²SCAN-D4, r²SCAN+rVV10 and, in all but the dearest crystals, PBE0-D4 are single points on those structures. The compound is taken to stay this crystal and to evaporate whole: melting, other crystal forms, the loss of a ligand and decomposition weren't calculated, so a value doesn't show that it can be sublimed. Each molecule is in a cube that keeps it over 9 Å from its images, with a dipole correction. The crystal's k-mesh is 2×2×1 for its energies, in a primitive cell of 8.0×8.6×16.3 Å, and repeats over at least 10.5 Å for its relaxation. PBE0's exact exchange is cut off at 7 Å in both phases. No other size of molecule was tried in the vapour. Its vibrations weren't calculated, so it has no vapour pressure, and the crystal's stability is untested.", "known_errors": ["In a check against measurements, rev-vdW-DF2 met our marks for enthalpies and temperatures, but missed our mark for changes between like compounds. They're mostly halides, carbonyls, cyclopentadienyls and β-diketonates, with no amide or alkoxide. Some vibrations, single points and gases' shapes were redone after its first scores.", "On 69 measured crystals the enthalpy's mean error was 13% in rev-vdW-DF2, 13% in r²SCAN-D4, 19% in r²SCAN+rVV10 and 11% in PBE0-D4, with biases of +8%, +3%, +17% and +3%. Part of that is the measurements', as two of one compound differ by 13% on average, in the 39 that have several. In rev-vdW-DF2 the change between 92 like pairs was off by 14 kJ/mol (81% of its mean size), with the right sign in 40 of the 53 changes of 10 kJ/mol or more.", "On 29, the kelvins at which a measured pressure is reached were off by 8%, 12%, 8% and 12%, in that order of methods, and the pressures by a mean 1.0, 1.6, 1.0 and 1.7 powers of ten. For the 16 metal-organics, hypothetical packings included, log10 of the calculated pressure over the measured one averaged +1.2, +1.9, +0.1 and +2.4, and 9 M(acac)3's entropies of sublimation were 12 to 20% too high, which r²SCAN+rVV10's high enthalpies offset.", "Hypothetical packings were off by 24% in 25 enthalpies and 15% in 6 temperatures, in rev-vdW-DF2. The worst temperature, ZrBr4's, was off by -44%.", "A second DFT program, our DFT code, repeated 44 early crystals' static energies on the same structures. It differed by a mean 1.5% in r²SCAN+rVV10, but was always lower in rev-vdW-DF2: by 4 to 7% for compounds with carbon, and by up to 18% for halides.", "In small crystals, 680 eV (six tested) or finer grids (five) moved the static energies by 0.6% at most. Another 3 Å on the least vacuum and the mesh's least repeat (eleven) moved them by up to 0.3%, or 2% in SbI3. A larger cell for the vibrations moved six crystals' entropies by up to 1.6%, and their lowest optical modes by up to 7%, but in 39 whose first cell had forces of over 0.04 eV/Å it moved the entropy by up to 6%, and in 17 of those a low mode by 10 to 58%. ", "For a random 30 early molecules of over 35 atoms, a longer search of the gas's shapes, from another seed, gained at most 0.6 kJ/mol (0.3% of the static energy). "], "spin": {"net_unpaired_electrons": "0", "about": "No other spin of the crystal's own molecule was calculated. The monomer's spin was chosen separately."}, "sublimation": [{"change": "In2(C7H13N2)2(Me)4, crystal → In2(C7H13N2)2(Me)4, gas", "static_energy_kJ_per_mol": {"rev-vdW-DF2": 139.1, "r²SCAN-D4": 127.9, "r²SCAN+rVV10": 146.6, "PBE0-D4": 123.4, "range": "23.2 kJ/mol, 17% of their mean size"}, "enthalpy_at_298_K_kJ_per_mol_guessed_as_2RT_less": {"rev-vdW-DF2": 134.2, "r²SCAN-D4": 123.0, "r²SCAN+rVV10": 141.7, "PBE0-D4": 118.4, "range": "23.3 kJ/mol, 18% of their mean size"}}, {"change": "1/2 In2(C7H13N2)2(Me)4, crystal → InC9H19N2 (the monomer), gas", "static_energy_kJ_per_mol": {"rev-vdW-DF2": 111.4, "r²SCAN-D4": 109.0, "r²SCAN+rVV10": 121.3, "PBE0-D4": 108.1, "range": "13.2 kJ/mol, 12% of their mean size"}, "enthalpy_at_298_K_kJ_per_mol_guessed_as_2RT_less": {"rev-vdW-DF2": 106.4, "r²SCAN-D4": 104.0, "r²SCAN+rVV10": 116.3, "PBE0-D4": 103.2, "range": "13.1 kJ/mol, 12% of their mean size"}}], "parts_of_the_first_static_energy_kJ_per_mol": {"parting_the_rigid_molecules_in_rev-vdW-DF2": 143.9, "their_relaxing_in_the_gas_in_rev-vdW-DF2": -4.7, "the_D4_term_of_r²SCAN-D4": 85.7, "the_D4_term_of_PBE0-D4": 137.3}, "in_rev-vdW-DF2": {"mean_bonds_Å": {"relaxed_crystal": {"In–N": 2.222, "In–C": 2.192}, "gas": {"In–N": 2.24, "In–C": 2.187}}, "crystal": {"density_g_per_cm3": 1.599, "short_contacts_between_molecules_Å": {"H···H": 2.26, "C···H": 2.85, "C···C": 3.62, "In···C": 4.37}, "space_group": "P2_1/c", "hall_symbol": "-P 2ybc", "cell_Å_and_degrees": [8.01, 8.583, 18.121, 90.0, 115.764, 90.0], "fractional_sites": "In 0.2340 0.8943 0.5564; N 0.2206 0.1522 0.5460; N 0.0072 0.8248 0.5893; C 0.1509 0.2200 0.4722; C 0.1425 0.9047 0.7337; C 0.1680 0.6249 0.6972; C 0.2739 0.3536 0.4704; C 0.3778 0.2439 0.6048; C 0.3675 0.3999 0.5612; C 0.0486 0.7722 0.6730; C 0.1773 0.8014 0.4356; C 0.5099 0.8545 0.6574; H 0.0586 0.0116 0.7153; H 0.1617 0.8710 0.7956; H 0.2798 0.9311 0.7364; H 0.1005 0.5273 0.6552; H 0.1943 0.5879 0.7595; H 0.3032 0.6469 0.6969; H 0.3763 0.3080 0.4501; H 0.1974 0.4487 0.4290; H 0.5106 0.1838 0.6193; H 0.3662 0.2578 0.6629; H 0.2775 0.4822 0.5740; H 0.5040 0.4549 0.5803; H 0.9158 0.7466 0.6757; H 0.0329 0.7614 0.4032; H 0.2727 0.7046 0.4421; H 0.2005 0.8945 0.3993; H 0.5288 0.9108 0.7150; H 0.6141 0.9026 0.6392; H 0.5368 0.7288 0.6686"}, "gas": {"In2(C7H13N2)2(Me)4": {"search": "The learned potential OrbMol-v2 relaxed 24 shaken starts, with any groups turned, and no other isomer tried. DFT relaxed the shape that it has in the crystal's start, and the potential's lowest. They ended within 0.3 kJ/mol.", "ligand_atoms_at_bonding_distance": "In has 2 C and 2 N (×2)", "dipole_D": 0.0, "structure_Å": "In -0.164 -1.444 -1.286; In 0.164 1.444 1.286; N -1.345 0.437 -1.528; N 1.345 -0.437 1.528; N 1.928 -0.871 -0.703; N -1.928 0.871 0.703; C -2.202 0.866 -0.597; C 2.202 -0.866 0.597; C 2.882 -0.061 -2.811; C 3.202 -2.481 -2.131; C -2.882 0.061 2.811; C -3.202 2.481 2.131; C -3.494 1.365 -1.238; C 3.494 -1.365 1.238; C -1.863 0.741 -2.873; C 1.863 -0.741 2.873; C -3.004 1.742 -2.641; C 3.004 -1.742 2.641; C 3.052 -1.036 -1.643; C -3.052 1.036 1.643; C -1.006 -2.551 0.391; C -0.236 -2.202 -3.344; C 1.006 2.551 -0.391; C 0.236 2.202 3.344; H 2.824 0.974 -2.446; H 3.729 -0.144 -3.510; H 1.958 -0.280 -3.369; H 3.303 -3.179 -1.286; H 4.093 -2.583 -2.770; H 2.326 -2.786 -2.722; H -2.824 -0.974 2.446; H -3.729 0.144 3.510; H -1.958 0.280 3.369; H -3.303 3.179 1.286; H -4.093 2.583 2.770; H -2.326 2.786 2.722; H -4.221 0.532 -1.281; H -3.964 2.193 -0.692; H 4.221 -0.532 1.281; H 3.964 -2.193 0.692; H -2.234 -0.179 -3.365; H -1.062 1.146 -3.513; H 2.234 0.179 3.365; H 1.062 -1.146 3.513; H -2.604 2.769 -2.626; H -3.787 1.690 -3.411; H 2.604 -2.769 2.626; H 3.787 -1.690 3.411; H 3.985 -0.754 -1.121; H -3.985 0.754 1.121; H -0.729 -2.078 1.341; H -0.635 -3.587 0.376; H -2.102 -2.572 0.302; H 0.212 -1.515 -4.076; H -1.292 -2.356 -3.616; H 0.271 -3.174 -3.418; H 0.729 2.078 -1.341; H 0.635 3.587 -0.376; H 2.102 2.572 -0.302; H -0.212 1.515 4.076; H 1.292 2.356 3.616; H -0.271 3.174 3.418"}, "InC9H19N2 (the monomer)": {"search": "The learned potential OrbMol-v2 relaxed 40 shaken starts, with its groups turned and its ligands swung about the metal. DFT relaxed the shape that it has in the crystal's start, and the potential's lowest. They ended within 0.3 kJ/mol.", "net_unpaired_electrons": 0, "ligand_atoms_at_bonding_distance": "In has 2 C and 2 N", "dipole_D": 1.77, "structure_Å": "In -0.782 -0.840 -0.413; N 0.666 0.905 -0.348; N -0.063 -0.033 1.583; C 0.678 0.896 0.976; C 0.309 -2.656 -0.872; C -2.770 -0.068 -0.799; C 2.870 1.021 -1.436; C 0.836 2.133 -2.439; C 1.354 1.828 1.963; C -0.098 0.199 3.021; C 1.149 1.073 3.290; C 1.547 1.742 -1.144; H 0.433 -2.766 -1.958; H -0.219 -3.541 -0.490; H 1.299 -2.594 -0.400; H -2.838 0.944 -0.377; H -3.534 -0.706 -0.334; H -2.965 -0.021 -1.879; H 3.384 0.751 -0.500; H 3.546 1.652 -2.035; H 2.675 0.091 -1.994; H -0.102 2.666 -2.225; H 1.474 2.777 -3.063; H 0.591 1.229 -3.022; H 2.410 2.021 1.721; H 0.833 2.802 1.954; H -0.076 -0.750 3.581; H -1.025 0.731 3.316; H 1.028 1.739 4.156; H 2.017 0.422 3.480; H 1.774 2.672 -0.582"}}}, "doubts": ["In is larger than Al, and has few and small ligands here, so the real compound may well form bridges, and be far less volatile."], "run_times": ["r²SCAN single point on a molecule, to choose its spin, in VASP, 2 runs (31 to 62 atoms): 60 to 96 s each on 16 vCPUs (AMD EPYC, Intel Xeon).", "rev-vdW-DF2 relaxation of a crystal and its cell in VASP (124 atoms): 652 s on 16 vCPUs (AMD EPYC).", "single points on a crystal, up to r²SCAN+rVV10, in VASP (124 atoms): 316 s on 16 vCPUs (AMD EPYC).", "single points on a crystal, up to PBE0, in VASP (124 atoms): 857 s on 16 vCPUs (AMD EPYC).", "rev-vdW-DF2 single point on a molecule in its crystal's shape, in VASP (62 atoms): 149 s on 16 vCPUs (Intel Xeon).", "a search of a molecule's shapes, with the learned potential OrbMol-v2, 3 runs (31 to 62 atoms): 115 to 164 s each on 8 vCPUs (AMD EPYC, Intel Xeon).", "rev-vdW-DF2 relaxation of a molecule in VASP, 4 runs (31 to 62 atoms): 643 to 1,637 s each on 16 vCPUs (AMD EPYC, Intel Xeon).", "single points on a molecule, up to r²SCAN+rVV10, in VASP, 2 runs (31 to 62 atoms): 457 to 723 s each on 16 vCPUs (AMD EPYC).", "single points on a molecule, up to PBE0, in VASP, 2 runs (31 to 62 atoms): 156 to 946 s each on 16 vCPUs (AMD EPYC)."]}